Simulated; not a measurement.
{"formula": "C14H10BrN3O3S", "space_group": "P-1", "property": "refractive index and optical absorption", "method": {"name": "r²SCAN+rVV10 by independent particles, moved to HSE06's gap, without excitons, local fields, phonons or spin–orbit coupling", "program": "dft", "known_error": "In our tests on three crystals of molecules or rare-gas atoms the refractive index was 6 to 9% too high, partly because their relaxed cells are denser than the measured ones."}, "notes": ["Local fields, which are strong in a molecule or a molecular ion, would lower the index most along its bonds, and can halve the birefringence, though they hardly changed a carbonate's.", "The onsets rest on HSE06's gap, which is too narrow in such crystals, and leave out excitons, which lower a real edge and so take back much of that error, or reverse it. In our two tests, that gap lay 0.3 and 0.4 eV above the measured edge of absorption.", "Coordinates of k are in the reciprocal axes of the conventional cell."], "caution": "The crystal's structure or ground state is in some doubt; see the notes after the results.", "values": {"refractive_index_at_long_wavelengths": 1.88, "electronic_permittivity": 3.55, "refractive_index_at_589_nm": 1.97, "refractive_index_at_589_nm_by_polarisation": {"at 39° from b": 1.66, "at 39° from c": 2.01, "at 52° from a": 2.19}, "birefringence_at_long_wavelengths": 0.446, "birefringence_at_589_nm": 0.529, "abbe_number": null, "onset_of_direct_absorption_at_1_per_μm_eV": 2.73, "onset_above_band_gap_eV": 0.15, "onset_of_direct_absorption_at_10_per_μm_eV": 3.76, "direct_absorption_at_589_nm_per_μm": 0, "efficiency_of_an_ideal_solar_cell_0.5_μm_thick_by_direct_absorption_percent": 6.3}, "structure": {"cell": {"a": 6.963, "b": 8.798, "c": 11.883, "alpha": 86.94, "beta": 74.72, "gamma": 88.43}, "sites": [["C", "2i", 0.0393, 0.2671, 0.0506], ["C", "2i", 0.0511, 0.8842, 0.5934], ["C", "2i", 0.0567, 0.5284, 0.8183], ["C", "2i", 0.0964, 0.9631, 0.6806], ["C", "2i", 0.1083, 0.6432, 0.8812], ["C", "2i", 0.1427, 0.5013, 0.1724], ["C", "2i", 0.1998, 0.8024, 0.5185], ["C", "2i", 0.2158, 0.4389, 0.739], ["C", "2i", 0.2368, 0.2969, 0.045], ["C", "2i", 0.2884, 0.9616, 0.6945], ["C", "2i", 0.2914, 0.414, 0.1031], ["C", "2i", 0.311, 0.3671, 0.531], ["C", "2i", 0.3927, 0.7986, 0.5316], ["C", "2i", 0.4365, 0.8792, 0.6197], ["H", "2i", 0.003, 0.1752, 0.0031], ["H", "2i", 0.0985, 0.115, 0.4165], ["H", "2i", 0.0716, 0.4931, 0.611], ["H", "2i", 0.1652, 0.7393, 0.4505], ["H", "2i", 0.1829, 0.5938, 0.2179], ["H", "2i", 0.2633, 0.665, 0.8744], ["H", "2i", 0.3231, 0.0235, 0.7628], ["H", "2i", 0.4462, 0.436, 0.0957], ["H", "2i", 0.414, 0.1208, 0.3701], ["H", "2i", 0.4824, 0.2892, 0.6321], ["O", "2i", 0.346, 0.0876, 0.9352], ["O", "2i", 0.3574, 0.38, 0.7688], ["O", "2i", 0.4324, 0.7618, 0.0362], ["N", "2i", 0.1881, 0.4322, 0.6286], ["N", "2i", 0.3945, 0.2005, 0.976], ["N", "2i", 0.4618, 0.2811, 0.5505], ["S", "2i", 0.2649, 0.4056, 0.4014], ["Br", "2i", 0.1107, 0.9286, 0.2158]], "relaxed_in": "r²SCAN+rVV10", "starting_structure": "a measured one from the Crystallography Open Database"}, "ground_state": {"method": "r²SCAN+rVV10", "program": "dft", "energy_above_hull_meV_per_atom": 354, "magnetic_order": "none"}, "notes_on_the_results": {"notes": ["Every transition is moved up by 0.79 eV, which makes the least direct gap 2.62 eV, as in HSE06. The band gap in HSE06 is 2.58 eV, and without phonons nothing is absorbed between the two.", "The transition across r²SCAN+rVV10's least direct gap, at a point near k = (0.43, −0.14, 0.45), is forbidden or nearly so: its Kane energy 2|p|²/m is under 0.01 eV. The first transition at that point whose mean Kane energy is 1 eV or more lies 1.56 eV higher.", "Some polarisation reaches 1 per μm at 2.70 eV, and at 3.84 eV all of them do, a spread of 1.14 eV. The first polarisation lies at 45° from a and the last at 41° from b, 77° apart. In between, the strongest absorption falls back to 1.4 per μm, at 2.82 eV.", "Up to 10 eV, the mean ε₂, smoothed by 0.1 eV, has 6 peaks, of which the lowest in energy and the most prominent are 3.1 at 4.2 eV, 3.6 at 4.7 eV, 3.6 at 6.3 eV and 2.5 at 9.7 eV.", "The mean index rises by 0.0817 from 656 to 486 nm, for an Abbe number of 11.8, which doesn't count, since the crystal absorbs at or near those wavelengths.", "Sunlight (AM1.5G) offers 5.2 mA/cm² above the band gap of 2.58 eV, of which a film 500 nm thick on a mirror, with no reflection at its front, absorbs 3.0. With only the radiative loss of a perfect absorber with that gap, a film's efficiency would be 6.3%.", "The remaining notes are on the crystal's structure and ground state.", "In our tests on crystals of molecules, so narrow a gap in r²SCAN+rVV10 was typically 25 to 40% narrower than HSE06's, which may itself be too narrow."]}, "run_times": {"this_property": ["HSE06 single point with band energies (64 atoms, 18 k-points, bands at 8 k-points): 74 s on 32 vCPUs (Intel Xeon).", "r²SCAN+rVV10 single point with independent-particle optics (64 atoms, 32 k-points, 275 bands, k·p interpolation between the k-points): 83 s on 16 vCPUs (Intel Xeon).", "r²SCAN+rVV10 single point with independent-particle optics (64 atoms, 32 k-points, 1 k-point for the optics, 85 empty bands): 58 s on 16 vCPUs (Intel Xeon).", "Together these used 77 vCPU-minutes."]}}